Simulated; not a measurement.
{"formula": "Cs4TlPb3F12", "space_group": "Im-3m", "property": "Bader charges", "method": {"name": "r²SCAN, with Bader's analysis of the density", "program": "our DFT code", "known_error": "In our tests on over 100 crystals, our DFT code's and VASP's mean charges of an element differed by 0.01 e in the median, and by about 0.3 e at most, in perchlorates, where our DFT code's match a calculation with all the electrons."}, "notes": ["A Bader charge is not an oxidation state: in a salt it's usually smaller, and in an alloy it also counts how the atoms share the space.", "Our own script averages the atoms' charges, and gives any maximum of the density on a bond between two like atoms of a non-metal or metalloid to those atoms.", "Electrons between the atoms, as in an electride, count as an atom's unless the density has a maximum there.", "The values leave out spin–orbit coupling."], "caution": "The crystal's structure or ground state is in some doubt; see the notes after the results.", "structure": {"cell": {"a": 9.607}, "sites": [["Cs", "8c", 0.25, 0.25, 0.25], ["Tl", "2a", 0, 0, 0], ["Pb", "6b", 0, 0.5, 0.5], ["F", "12d", 0.25, 0, 0.5], ["F", "12e", 0.2514, 0, 0]], "relaxed_in": "r²SCAN", "starting_structure": "a calculated one from the Alexandria database"}, "values": {"mean_charges_e": {"Cs": 0.92, "Tl": 1.26, "Pb": 1.6, "F": -0.81}, "mean_basin_volumes_Å3": {"Cs": 37.5, "Tl": 21.3, "Pb": 20.5, "F": 17.5}}, "ground_state": {"method": "r²SCAN", "program": "our DFT code", "energy_above_hull_meV_per_atom": 43, "magnetic_order": "none"}, "notes_on_the_results": {"notes": ["The remaining notes are on the crystal's structure and ground state.", "The ground state's Fermi level lies about 0.6 eV above a gap of about 0.3 eV, with 1 electron between them for every 20 atoms, and about 0.7 eV below a gap of about 2.5 eV, with 1 hole between them for every 20 atoms.", "In our runs, under 1% of the halogen-rich crystals that began from a measured structure were metals without moments. So the real crystal may distort, split its valences or take moments, and have a gap, though HSE06 seldom opened one in such a metal's own structure."]}, "run_times": {"this_property": ["Our DFT code, r²SCAN single point with Bader charges (20 atoms, 6×6×6 k-mesh): 56 s on 4 vCPUs (Intel Xeon)."]}}